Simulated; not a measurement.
{"formula": "Ca4Al2Si2O11", "space_group": "C2", "property": "point defect", "of": {"defect": "Al vacancy"}, "method": {"name": "HSE06 supercell at one k-point, with the atoms held where r²SCAN left them after a search in PBEsol, and corrected for its size", "program": "VASP 6.6.1, with our DFT code for the band gap and the permittivities, and pydefect 0.10.1 for the correction", "known_error": "This sort of defect wasn't checked systematically, but donors' levels deeper than 0.1 eV were 0.3 eV from measured ones on average, and anion vacancies' 0.5 eV; it binds localised holes less deeply than our study in r²SCAN, by up to 2 eV in the widest gaps."}, "notes": ["Charges from +3 to −3 were calculated, in a supercell of 76 atoms whose images lie 10.4 Å apart. There, at one mean-value k-point, away from Γ, VASP relaxed 65 defect structures with PBEsol, and then, with r²SCAN, the best at each charge that the defect held. A relaxation stops, often at its first step in the second functional, once it is predicted to gain under 4 meV more in the first or 8 meV in the second, and that gain is counted. One that runs out of steps may have up to 50 meV left. The size correction (after Kumagai and Oba) uses a static permittivity of 11.6 to 19.1 by axis.", "Only the nearest neighbours are listed, so longer bonds may be left out.", "The remaining notes are on the crystal's structure and ground state.", "The gap in r²SCAN is typically 20 to 30% too narrow, by our tests."], "caution": "Some of these results are doubtful; see the notes after them.", "values": {"host_band_gap_eV": 6.57, "stable_charges": [2, 1, -1, -3], "further_charges_may_be_stable": true, "transition_levels": [{"charges": "+2/+1", "above_valence_band_eV": null, "below_conduction_band_eV": null}, {"charges": "+1/-1", "above_valence_band_eV": 1.47, "below_conduction_band_eV": 5.1}, {"charges": "-1/-3", "above_valence_band_eV": 1.7, "below_conduction_band_eV": 4.87}]}, "structure": {"cell": {"a": 9.146, "b": 5.206, "c": 9.125, "beta": 109.52}, "sites": [["Ca", "2a", 0, 0, 0], ["Ca", "2b", 0, 0.5685, 0.5], ["Ca", "4c", 0.2382, 0.5061, 0.2215], ["Al", "4c", 0.1277, 0.507, 0.8793], ["Si", "4c", 0.1095, 0.0157, 0.3389], ["O", "2a", 0, 0.5334, 0], ["O", "4c", 0.0163, 0.7931, 0.7535], ["O", "4c", 0.0203, 0.2893, 0.2812], ["O", "4c", 0.1662, 0.9541, 0.5193], ["O", "4c", 0.2249, 0.2251, 0.9906], ["O", "4c", 0.2483, 0.9957, 0.2622]], "relaxed_in": "r²SCAN", "starting_structure": "a calculated one from the Materials Cloud three-dimensional crystals database, as copied in the data set Massive Atomic Diversity"}, "ground_state": {"method": "r²SCAN", "program": "our DFT code", "energy_above_hull_meV_per_atom": 34, "magnetic_order": "none"}, "notes_on_the_results": {"notes": ["VASP then ran HSE06 on seven of the defect's structures and on the perfect cell, with the atoms held. Those are the states that were stable in r²SCAN or might become so. The valence-band top is the perfect cell's highest level, moved by r²SCAN's step from its k-point to the true top, and the gap of 6.6 eV is HSE06's by our DFT code.", "A hybrid can put a charge's structures and spins in another order than r²SCAN does, and tends to favour bonds between anions. So any other one that r²SCAN had relaxed was to be repeated too, if by r²SCAN's differences of energy it would come within 0.2 eV of being stable in HSE06, within 0.5 eV at a charge that HSE06 hadn't yet run, or within 0.8 eV where it has more such bonds than r²SCAN's choice. That added two runs, at a charge of +3 and +1, but none of them changes the stable states. Two further states at a charge of +3 were left out, since r²SCAN holds their carriers only loosely. One of them may be stable all the same.", "As the Fermi level rises through the gap, the defect's charge goes from +2 to +1, then −1, then −3. (+1/−1) lies 1.47 eV above the valence-band top and 5.10 eV below the conduction-band bottom. It takes more than one electron at once, but there the charge 0 lies 0.08 eV higher, so near that a negative U isn't shown. (−1/−3) lies 1.70 eV above the valence-band top and 4.87 eV below the conduction-band bottom. It takes more than one electron at once, but there the charge −2 lies 0.00 eV higher, so near that a negative U isn't shown.", "At a charge of −3, its 6 nearest O (at first 1.84 to 1.98 Å away) move about 0.15 Å outwards. At a charge of −1, one O atom nearby moves 1.1 Å, and then has 1 O at 1.49 Å. At a charge of +1, one O atom nearby moves 1.5 Å towards the site, and then has 2 O at 1.45 to 1.49 Å. At a charge of +2, with one unpaired electron and 88% of the atoms' spin on three O, one O atom nearby moves 1.3 Å towards the site, and then has 2 O at 1.36 to 1.39 Å.", "At a charge of 0, HSE06 leaves a force of 2.0 eV/Å, net of any in the perfect cell, on an atom of a localised state that misses being stable by 0.08 eV, so that state might gain up to some tenths of an eV by relaxing. With self-interaction taken out, the study in r²SCAN traps a hole 2.30 eV from the valence-band top, at a charge of −2. Methods can differ by half an eV or more on such a carrier, even on one structure.", "At a charge of +1 and −1 at least one starting structure didn't settle, or rearranged the whole cell, and is left out. At a charge of −1 or above, the vacancy's holes can bond the anions around it in many ways. So further starting structures brought those anions together, or moved one towards the empty site. The most promising new structures, if any, were also relaxed in r²SCAN, and count where it finds them clearly lower. A still lower one isn't ruled out. That near the valence-band top, and at so high a charge, (+2/+1) may not lie in the gap at all, given the error of the correction for the cell's size.", "In the study in r²SCAN, the last hole at a charge of +2 is bound hardly more deeply, if at all, than one that traps itself in the perfect crystal, which gains 0.83 eV with its self-interaction avoided. So it may belong or pass to the host, and that charge may not be stable. HSE06 often makes so wide a gap too narrow, by a few tenths of an eV or, in the widest, by over 2 eV, so levels may lie further from one edge or both than is given, and one just inside the true gap may be missed.", "Separate calculations, on this crystal or similar ones, suggest that, at a charge of +2, the vacancy may have a lower structure than this search found, in which an atom of another element has left its own site for the empty one. So the values that this is estimated to change most aren't given, and others may be off by some tenths of an eV. The other values and notes are for the structures that were found, which may persist behind a barrier that wasn't calculated."]}, "run_times": {"this_property": ["Our DFT code, r²SCAN single point (19 atoms, 64 k-points): 16 s on 4 vCPUs (AMD EPYC).", "Our DFT code, HSE06 single point with band energies (19 atoms, 24 k-points, bands at 1 k-point): 52 s on 16 vCPUs (AMD EPYC).", "Our DFT code, r²SCAN single point with band energies (19 atoms, 98 k-points, bands at 4 k-points): 20 s on 4 vCPUs (AMD EPYC).", "Our DFT code, r²SCAN DFPT Γ-point phonons, permittivity and Born charges with their ground state (19 atoms, 64 k-points, further k-points of its own for the field's response): 36 s on 16 vCPUs (AMD EPYC).", "pydefect, finite-size charge corrections, 90 runs: 2 to 5 s each on 4 vCPUs, summing to 4.0 min.", "Its runs, timed or not, include those on the perfect crystal, and the semilocal search for the defect's structures."]}}